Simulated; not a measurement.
{"formula": "Ba2Pd2In", "space_group": "C2/c", "property": "plasma frequency and Fermi velocity", "method": {"name": "r²SCAN", "program": "The DFT code and BoltzTraP2 26.3.1", "known_error": "In our tests on 28 metals, its plasma frequencies missed the measured ones by 13% in the median and were mostly too high, most of all in the magnets Fe and FeSn, at 1.7 and 2.6 times the measured."}, "notes": ["BoltzTraP2 interpolated the bands from 4426 irreducible k-points. The sums over the Fermi surface are at 300 K, without spin–orbit coupling. The plasma frequency is Drude's, unscreened. All electrons are taken to have one mean free path λ, which isn't calculated. Correlations that make electrons heavier are left out."], "values": {"plasma_frequency_eV": 2.0, "rms_fermi_velocity_1e5_m_per_s": 3.89, "resistivity_times_mean_free_path_1e-16_ohm_m2": 52.7, "lowest_plasma_frequency_eV": 1.37, "highest_plasma_frequency_eV": 2.64, "resistivity_times_mean_free_path_along_best_axis_1e-16_ohm_m2": 32.7, "resistivity_times_mean_free_path_along_worst_axis_1e-16_ohm_m2": 92.2}, "structure": {"cell": {"a": 10.87, "b": 6.345, "c": 8.444, "beta": 103.81}, "sites": [["Ba", "8f", 0.1468, 0.1415, 0.1448], ["Pd", "8f", 0.1344, 0.3637, 0.5033], ["In", "4e", 0, 0.6246, 0.25]], "relaxed_in": "r²SCAN", "starting_structure": "a calculated one, made by putting other elements into a structure from the Materials Project or the Crystallography Open Database and relaxing it with the learned potential PET-OMat"}, "ground_state": {"method": "r²SCAN", "program": "dft", "energy_above_hull_meV_per_atom": 0, "magnetic_order": "none"}, "notes_on_the_results": {"notes": ["The plasma frequency is 2.64 eV at 18° from [10−1], 1.79 at 3° from [101] and 1.37 along b, with a root mean square of 2.00. On their own k-mesh, these sums have 0.29 states per eV and atom at the Fermi level.", "The resistivity times λ is 32.7 × 10⁻¹⁶ Ω m² at 18° from [10−1], 64.5 at 3° from [101] and 92.2 along b, with a harmonic mean of 52.7."]}, "run_times": {"this_property": ["r²SCAN single point with band energies, 13 runs (10 atoms, 180 k-points): from 12 s (bands at 86 k-points) to 57 s (bands at 1,107 k-points) on 16 vCPUs, summing to 7.4 min.", "BoltzTraP2, band interpolation and Boltzmann transport, 4 runs (10 atoms, 6 bands): from 2 s (86 irreducible k-points) to 10 s (1,543 irreducible k-points) on 4 vCPUs (AMD EPYC), summing to 17 s.", "BoltzTraP2, band interpolation and Boltzmann transport (10 atoms, 6 bands, 4,426 irreducible k-points): 43 s on 32 vCPUs (AMD EPYC).", "Together these used 2.4 vCPU-hours."]}}